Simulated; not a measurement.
{"material": "amorphous Sn₆₀In₄₀ oxide", "family": "amorphous oxide semiconductors", "design": {"base": "Sn", "second": "In", "second_percent": 40, "third": null, "third_percent": 0, "fourth": null, "fourth_percent": 0}, "nominal_atomic_percent": {"In": 14.29, "O": 64.29, "Sn": 21.43}, "method": "One cell of this glass, which learned potentials quenched from the melt and DFT then relaxed. One cell's values scatter about the glass's. Springs kept the hot anions from pairing. So fast a quench leaves more disorder than a real glass has, and the composition may really crystallise or unmix. VASP then calculated the cells in r²SCAN+rVV10 at one k-point, without spin. A cell counts as relaxed if no force is over 0.15 eV/Å. A learned potential proposes how the ions follow a strain or a field, and directions in which it slides are pinned. That can leave one cell's modulus a fifth too high. The moduli are Voigt's averages, an upper bound. Neighbours are counted within 1.32 times the cation's usual distance to its three nearest anions, and their means are over the cations. The mean bond length averages each kind of bond's median. The formation energy is from the elements' crystals and molecules, whose runs had their own cutoff and k-meshes, with no correction. The electrons' responses are plain r²SCAN's. ε∞ is from our DFT code, by perturbation theory on a 3×3×3 mesh, with the cells as VASP had relaxed them. The ions' part of κ is VASP's, with Born charges from a finite field at one k-point. The spectrum is VASP's, of independent electrons on a 3×3×3 mesh, with the empty bands raised by HSE06's shift. Tauc's line is fitted where α is 30,000 to 200,000 per cm, and no gap is given where it ends well below the cells' lowest transitions. The index is at 633 nm, from our DFT code's ε∞, with that spectrum's dispersion.", "check_against_measurements": {"summary": "Against measurements on dense films and bulk glasses of oxides and oxynitrides, this method's mean error, and its root-mean-square error in a change, were: density 1% low and 5% (45 cases); Young's modulus 18% low and 21% (29 cases); index 1% high and 3% (34 cases); dielectric constant κ 3% low and 37% (76 cases); Tauc gap 13% low and 23% (31 cases, and 1 with no value). Over amorphous materials of all sorts, they were 1% high and 2% for 50 bond lengths, and 1% high and 13% for 53 coordination numbers. No formation energy or thermal conductivity was compared. Those cases had ε∞ from VASP's finite field at one k-point, so the index and κ with our DFT code's ε∞ haven't been compared with measurements.", "properties": {"density": {"bar": "met", "least_change_taken_as_resolved": "12%"}, "Young's modulus": {"bar": "missed, with an error in a change of 21% (23% among films), against a bar of 11% and 64% for predicting no change", "least_change_taken_as_resolved": "26%"}, "refractive index": {"bar": "missed, with an error in a change of 4.1% among films, against a bar of 3.5% and 19% for predicting no change", "least_change_taken_as_resolved": "7%"}, "dielectric constant κ": {"bar": "missed, with an error in a change of 37% (45% among films), against a bar of 15% and 90% for predicting no change", "least_change_taken_as_resolved": "57%"}, "mean bond length": {"bar": "missed, with an error in a change of 2.7% among films, against a bar of 2% and 22% for predicting no change", "least_change_taken_as_resolved": "4%"}, "mean coordination number": {"bar": "missed, with an error in a change of 13% (15% among films), against a bar of 10% and 69% for predicting no change", "least_change_taken_as_resolved": "17%"}}}, "atoms_in_the_cell": {"In": 14, "O": 63, "Sn": 21}, "density_g_per_cm3": 6.547, "youngs_modulus_gpa": 109.142, "mean_coordination": 5.771, "mean_bond_length_angstrom": 2.103, "formation_energy_ev_per_atom": -1.747, "static_dielectric_constant": 14.546, "refractive_index": 2.141, "tauc_gap_ev": 2.135, "bulk_modulus_gpa": 97.315, "shear_modulus_gpa": 41.559, "electronic_dielectric_constant": 4.329, "hse06_gap_between_levels_at_gamma_ev": 1.783, "failures": [], "structure_from_the_learned_potential": {"cubic_cell_side_angstrom": 10.906, "positions_angstrom": {"In": [[10.439, 9.572, 5.937], [0.439, 7.654, 9.402], [2.798, 8.144, 7.118], [5.377, 7.658, 9.953], [10.237, 3.074, 6.87], [2.556, 4.942, 8.221], [3.839, 1.592, 0.854], [3.256, 7.838, 1.971], [10.841, 10.323, 0.703], [8.302, 7.84, 0.168], [6.691, 10.731, 0.637], [4.948, 10.714, 3.7], [4.82, 2.992, 6.038], [10.067, 2.229, 3.065]], "O": [[2.41, 10.158, 7.898], [5.854, 1.365, 1.784], [3.938, 1.783, 7.675], [3.998, 4.811, 6.781], [10.433, 1.127, 10.435], [8.21, 2.709, 6.258], [10.019, 9.238, 3.859], [2.987, 4.749, 3.958], [8.755, 10.088, 1.193], [10.123, 3.171, 8.981], [3.973, 8.766, 0.24], [7.301, 5.675, 7.057], [10.347, 6.245, 8.212], [6.841, 9.978, 5.011], [0.414, 0.729, 2.327], [4.867, 0.239, 10.238], [3.618, 3.492, 1.524], [7.543, 6.662, 9.396], [4.53, 8.913, 8.466], [9.373, 7.71, 6.005], [7.509, 6.418, 4.419], [2.964, 2.212, 5.243], [6.447, 0.292, 7.47], [6.368, 6.839, 0.797], [1.062, 9.081, 2.091], [6.013, 1.742, 4.558], [4.722, 7.64, 6.182], [4.215, 10.57, 5.748], [0.015, 2.362, 4.986], [8.412, 3.617, 3.678], [0.881, 3.617, 2.787], [0.702, 8.269, 7.049], [6.294, 4.447, 2.029], [2.009, 3.779, 9.798], [0.995, 1.684, 7.525], [10.875, 6.266, 4.06], [9.642, 4.907, 6.027], [2.36, 6.903, 8.819], [1.156, 4.481, 6.552], [9.076, 0.006, 6.875], [5.047, 5.542, 9.534], [4.752, 6.836, 3.336], [2.289, 6.777, 5.625], [7.589, 3.969, 10.285], [3.345, 9.219, 3.505], [6.307, 9.642, 2.431], [1.294, 10.631, 5.257], [1.483, 6.619, 1.909], [8.606, 2.286, 1.448], [6.18, 3.157, 7.795], [3.328, 0.777, 2.701], [8.45, 0.776, 3.757], [9.386, 8.794, 9.046], [3.657, 5.959, 0.944], [8.415, 7.681, 2.361], [2.323, 0.895, 10.468], [5.05, 2.844, 10.402], [7.561, 0.984, 9.738], [1.226, 9.375, 10.228], [6.944, 9.232, 10.144], [7.21, 8.666, 7.5], [5.761, 4.48, 4.899], [10.296, 7.508, 0.499]], "Sn": [[6.631, 6.45, 2.72], [8.033, 10.19, 8.556], [7.625, 0.916, 5.645], [2.28, 4.843, 2.028], [6.967, 2.651, 2.774], [8.856, 2.46, 10.379], [10.646, 7.517, 2.58], [5.586, 9.362, 6.621], [5.018, 4.6, 0.467], [6.752, 4.828, 8.735], [8.194, 9.656, 3.183], [0.174, 6.42, 6.059], [5.533, 1.619, 8.883], [2.562, 0.718, 6.568], [8.591, 7.166, 7.729], [4.166, 6.01, 5.114], [3.116, 9.988, 9.774], [7.804, 4.676, 5.318], [1.024, 2.116, 9.462], [1.577, 3.571, 4.752], [1.785, 10.527, 3.31]]}}, "structure_relaxed_by_dft": {"cubic_cell_side_angstrom": 10.902, "positions_angstrom": {"In": [[10.442, 9.563, 5.941], [0.44, 7.638, 9.411], [2.804, 8.146, 7.128], [5.347, 7.655, 9.958], [10.236, 3.077, 6.868], [2.594, 4.933, 8.251], [3.832, 1.608, 0.848], [3.264, 7.826, 1.975], [10.838, 10.33, 0.699], [8.304, 7.834, 0.16], [6.672, 10.716, 0.631], [4.936, 10.708, 3.702], [4.817, 2.988, 6.023], [10.071, 2.241, 3.061]], "O": [[2.408, 10.168, 7.896], [5.859, 1.378, 1.756], [3.922, 1.794, 7.672], [4.013, 4.807, 6.783], [10.409, 1.128, 10.43], [8.215, 2.702, 6.249], [10.023, 9.226, 3.859], [2.983, 4.764, 3.944], [8.752, 10.075, 1.188], [10.095, 3.186, 8.986], [3.963, 8.78, 0.249], [7.294, 5.676, 7.043], [10.347, 6.235, 8.212], [6.853, 9.962, 5.014], [0.413, 0.735, 2.327], [4.856, 0.241, 10.224], [3.677, 3.493, 1.574], [7.564, 6.633, 9.401], [4.528, 8.908, 8.457], [9.377, 7.708, 6.011], [7.511, 6.422, 4.419], [2.954, 2.219, 5.23], [6.442, 0.287, 7.466], [6.355, 6.821, 0.787], [1.058, 9.074, 2.086], [6.012, 1.728, 4.548], [4.729, 7.641, 6.163], [4.216, 10.576, 5.753], [0.019, 2.373, 4.98], [8.42, 3.623, 3.676], [0.881, 3.62, 2.758], [0.71, 8.273, 7.064], [6.321, 4.448, 2.03], [1.986, 3.788, 9.843], [0.987, 1.69, 7.536], [10.888, 6.273, 4.072], [9.639, 4.907, 6.031], [2.367, 6.898, 8.829], [1.169, 4.478, 6.565], [9.075, 0.002, 6.883], [5.031, 5.542, 9.507], [4.753, 6.834, 3.33], [2.292, 6.773, 5.636], [7.522, 3.939, 10.284], [3.341, 9.212, 3.512], [6.304, 9.645, 2.434], [1.291, 10.633, 5.254], [1.495, 6.605, 1.92], [8.607, 2.307, 1.448], [6.187, 3.149, 7.778], [3.322, 0.768, 2.682], [8.456, 0.776, 3.756], [9.389, 8.798, 9.065], [3.667, 5.956, 0.911], [8.409, 7.675, 2.356], [2.305, 0.903, 10.472], [4.977, 2.864, 10.353], [7.553, 0.987, 9.736], [1.221, 9.368, 10.226], [6.928, 9.218, 10.136], [7.214, 8.659, 7.503], [5.762, 4.47, 4.88], [10.294, 7.445, 0.497]], "Sn": [[6.632, 6.451, 2.719], [8.027, 10.184, 8.559], [7.627, 0.91, 5.648], [2.298, 4.828, 1.999], [6.965, 2.647, 2.781], [8.836, 2.467, 10.381], [10.654, 7.505, 2.575], [5.588, 9.359, 6.617], [5.053, 4.604, 0.464], [6.738, 4.829, 8.717], [8.197, 9.653, 3.184], [0.185, 6.41, 6.073], [5.521, 1.622, 8.871], [2.554, 0.728, 6.563], [8.589, 7.156, 7.727], [4.166, 6.007, 5.111], [3.105, 9.994, 9.773], [7.803, 4.676, 5.312], [1.005, 2.123, 9.471], [1.573, 3.592, 4.743], [1.78, 10.522, 3.306]]}}, "run_times": ["melt and quench on the learned potential PET-MAD-S 1.6, 6 runs (98 atoms): 6,487 to 17,999 s each on 4 vCPUs (AMD EPYC).", "r²SCAN response to a field in our DFT code, 4 runs (98 atoms): 29 to 35 s each on one H100."]}